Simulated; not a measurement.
{"material": "amorphous SiO₂/largely crystalline HfO₂ with an oxide layer of 50% Al and 50% Ho, at 10.9×10¹⁴ cations/cm²", "family": "thinner and thicker dipole layers between amorphous silica and largely crystalline hafnia", "design": {"dopant": "Al", "codopant": "Ho", "share": 50, "cations": 12}, "added_cations_1e14_per_cm2": {"Al": 5.44, "Ho": 5.44}, "method": "Learned potentials made this structure. NEP89 quenched the two films, and PET-MAD relaxed them, and then, with every mass set to 25 u, melted the middle of the stack at 5000 K, held it at 3200 K for 4.5 ps, cooled it to 1400 K in 9 ps and then to 100 K, and relaxed it. r²SCAN in our DFT code at 500 eV (PAW, Γ point, dipole correction) then relaxed it for up to 12 steps, towards 0.12 eV/Å. Atoms tagged 0 stayed where the potentials put them, and those tagged 2 moved as one body. The undoped stacks' and crystalline oxides' values were calculated beforehand in our DFT code, with the same PAW files. A threshold shift is the vacuum step of a blank, which is the same stack with a layer of HfO₂, less this stack's. The learned potential is poor for open 4f shells, so it melted Y in place of Ho, and only the DFT relaxation tells the two apart. There Ho is trivalent, with its 4f electrons held in the core, so their levels are left out of the gap. The blank's layer has as many cations as this one. What HSE06 adds to the blank is taken from a blank with eight. No cell was tested for whether bonds still join the silica to the hafnia.", "check_against_measurements": "At this dose the method failed its check. With La, Al and Y, mean shifts from the blank were 0.37 V off, where predicting no shift gives 0.29, though the three came out in the measured order. From the stack with no layer, which wasn't the check's zero, they were 0.20 V off. The measured values were interpolated or scaled from other doses, and the other elements and quantities are unchecked at this one. Measured with Al alone, in other stacks: +40 mV for each 10¹⁴/cm² (Suarez-Segovia et al., IEEE Electron Device Letters), and +0.12 V for 0.56 nm of its oxide (Zheng et al., IEEE Transactions on Electron Devices, 2022). No measured shift was compared for Ho.", "limits": "There is no silicon channel, gate metal or fixed charge, and the layer was put at the interface by hand. The potentials have no explicit long-range electrostatics. PET-MAD's energies favour large dipoles more than r²SCAN's do, so it probably exaggerates differences between layers. The slab's free faces can set its gap. The melt's height is fixed by an assumed volume for each oxide, which the added thickness mostly repeats.", "note": "This is one small glass. Its step scatters from glass to glass by 0.6 to 1.2 V, depending on the layer, so only the mean of many is a prediction. A state's shares are as our DFT code divides it among the atoms, and another division would give other shares.", "caution": "Some of these results are doubtful; see the notes after them.", "zero_of_the_shifts": "The blank only adds HfO₂ to HfO₂, which should shift nothing, yet its vacuum step lies 0.41 ± 0.05 V from that of the stack with no layer, for an unknown cause. So the zero of these shifts is unsure by about that much, and those from the blank were mostly more negative than the measured ones. This layer's mean shift is negative from the blank and positive from the stack with no layer, so the calculation doesn't show which way it moves a threshold.", "threshold_shift_of_all_cells_V": {"mean": -0.282, "standard_error": 0.087, "cells": 128, "mean_from_the_stack_with_no_layer": 0.128}, "r2SCAN": {"vacuum_step_hafnia_less_silica_eV": -0.923, "slab_gap_eV": 3.414, "highest_filled_state_shares": {"O": 0.94, "Si": 0.0, "Hf": 0.04, "Ho": 0.01, "Al": 0.01}, "lowest_empty_state_shares": {"O": 0.47, "Si": 0.0, "Hf": 0.53, "Ho": 0.0, "Al": 0.0}, "threshold_shift_V": -0.871, "largest_force_left_eV_per_angstrom": 0.081, "dopants": {"Al": {"effective_coordination_number": 3.91, "oxygen_bond_angstrom": 1.76, "share_of_its_oxygens_on_Si": 0.58, "share_of_its_oxygens_on_Hf": 0.21}, "Ho": {"effective_coordination_number": 5.07, "oxygen_bond_angstrom": 2.249, "share_of_its_oxygens_on_Si": 0.31, "share_of_its_oxygens_on_Hf": 0.56}}, "Si_O_Si_bridges": 40, "oxygens_on_one_Si": 16, "O_O_bonds": 0}, "structure_from_the_learned_potentials": {"cell_angstrom": [10.5, 10.5, 31.0], "elements": "O O O O O O O O O O Si O O Si O Si O Si Si Si O O Si O Si Si O O O O O O O O O Si Si Si Si O O O O Si Si Si Si O O O O O O Si O Si Si Si O Si Si O O O Si O O O O O O O O O Hf O O Hf O O O O Hf Hf O Hf Hf O O O O O O O Hf Hf Hf O O O Hf O O O O Hf O O O O O Hf Hf O O O O Hf O O O Hf Hf O O Hf Hf O O O Hf O Hf O O Hf Hf O Hf O Hf O O O Ho O Al O O O O Ho O Al Ho Al O O O Al O O Ho Ho O Al Ho O O O Al O O O", "tags": "111111010110011001101100110001111110100000001100101011010100010101000000212212122222111121121111122112211112221212222211212122112222211111212211111111111111111111111111111111", "positions_angstrom": [[4.453, 3.518, 11.898], [5.931, 0.304, 11.179], [9.585, 9.504, 11.34], [2.968, 0.58, 12.556], [10.204, 4.309, 10.966], [1.465, 6.3, 15.248], [4.453, 9.65, 7.218], [9.69, 3.221, 14.243], [8.537, 1.467, 6.77], [9.166, 7.915, 13.969], [3.646, 4.877, 11.769], [7.376, 3.233, 5.457], [0.946, 4.693, 7.459], [6.464, 5.638, 15.208], [9.86, 5.813, 16.834], [6.876, 3.673, 9.38], [5.668, 2.308, 6.982], [8.132, 3.166, 14.914], [1.564, 1.136, 12.0], [7.638, 4.477, 6.498], [7.6, 4.601, 10.465], [6.962, 2.117, 9.854], [7.037, 1.801, 6.242], [3.736, 7.984, 9.277], [2.822, 1.62, 15.696], [10.299, 10.2, 10.063], [4.227, 7.091, 6.871], [0.634, 2.072, 7.05], [2.06, 8.692, 7.352], [9.458, 0.821, 15.092], [5.375, 4.853, 14.352], [2.308, 4.952, 10.839], [7.321, 9.104, 12.908], [1.617, 2.747, 11.9], [7.739, 9.35, 15.69], [10.15, 5.696, 7.482], [7.664, 8.439, 14.368], [1.544, 3.213, 7.788], [5.978, 0.838, 9.629], [6.539, 0.26, 5.865], [0.088, 8.867, 9.184], [5.784, 6.479, 8.847], [7.687, 3.846, 7.996], [4.573, 2.698, 8.108], [5.98, 9.41, 12.085], [4.928, 7.182, 10.063], [0.469, 8.68, 7.602], [9.09, 5.178, 6.357], [4.492, 6.119, 11.182], [5.279, 3.87, 9.022], [6.118, 5.604, 16.763], [10.352, 9.984, 6.826], [0.426, 0.928, 13.118], [0.009, 1.774, 14.426], [9.738, 0.863, 8.957], [1.208, 3.775, 10.732], [5.798, 6.813, 7.24], [9.05, 5.375, 10.476], [4.536, 1.378, 9.064], [9.944, 0.983, 7.356], [3.575, 8.362, 7.688], [5.036, 9.892, 13.307], [6.461, 5.6, 6.411], [1.332, 2.178, 15.288], [6.073, 9.755, 7.081], [7.882, 4.836, 14.822], [9.519, 5.755, 8.976], [6.605, 8.215, 6.93], [3.15, 3.108, 7.447], [6.627, 10.364, 8.497], [1.504, 2.949, 9.376], [10.481, 7.232, 7.085], [4.598, 1.366, 23.726], [2.521, 6.662, 17.897], [1.096, 8.088, 25.116], [1.093, 9.342, 23.532], [7.907, 7.919, 17.998], [6.344, 5.503, 24.015], [3.814, 2.523, 14.702], [1.098, 6.616, 23.728], [6.344, 4.128, 25.485], [8.092, 9.344, 23.533], [9.845, 5.505, 24.015], [4.597, 2.836, 25.117], [1.391, 10.483, 19.222], [9.017, 2.576, 18.284], [0.356, 2.725, 21.936], [10.012, 4.884, 21.916], [8.095, 6.619, 23.725], [9.274, 2.765, 20.719], [0.615, 2.855, 18.28], [1.098, 4.09, 23.535], [0.485, 5.574, 19.409], [1.842, 2.888, 20.805], [4.392, 5.893, 17.826], [0.901, 6.19, 21.177], [4.587, 9.948, 21.094], [2.847, 1.688, 25.543], [2.845, 4.129, 25.494], [7.579, 1.543, 19.126], [7.989, 4.496, 21.0], [9.841, 1.69, 25.543], [2.847, 6.94, 25.543], [6.169, 5.416, 21.85], [5.268, 9.824, 19.227], [6.033, 8.566, 17.987], [5.426, 7.101, 19.178], [6.345, 9.38, 25.491], [8.096, 1.371, 23.717], [4.596, 6.618, 23.724], [3.266, 8.229, 20.946], [9.843, 0.254, 24.016], [2.29, 1.746, 19.089], [6.344, 6.937, 25.542], [9.845, 6.939, 25.541], [4.601, 9.343, 23.53], [4.592, 4.091, 23.534], [2.845, 0.254, 24.015], [2.804, 5.675, 21.858], [10.069, 0.73, 21.929], [1.094, 1.366, 23.732], [4.647, 6.684, 21.028], [4.597, 8.088, 25.115], [8.371, 9.686, 20.569], [2.846, 9.381, 25.484], [8.095, 2.838, 25.111], [7.894, 1.133, 20.964], [5.998, 8.172, 21.534], [8.095, 4.096, 23.529], [6.35, 1.687, 25.54], [8.094, 8.088, 25.116], [9.844, 4.131, 25.487], [6.348, 0.251, 24.015], [3.376, 4.638, 16.45], [4.015, 1.546, 20.106], [9.177, 6.569, 18.624], [8.047, 8.162, 21.629], [0.297, 9.126, 16.614], [1.095, 2.839, 25.12], [2.815, 0.149, 21.952], [2.846, 5.501, 24.02], [9.84, 9.381, 25.488], [10.258, 7.71, 21.826], [10.483, 8.152, 19.239], [1.289, 4.914, 17.416], [6.719, 2.936, 21.237], [3.808, 4.332, 14.802], [8.254, 6.519, 20.512], [4.299, 4.93, 19.663], [2.848, 8.229, 14.027], [8.859, 6.638, 11.416], [9.889, 5.942, 14.655], [8.38, 4.484, 19.0], [9.726, 7.946, 12.186], [5.249, 1.927, 13.017], [0.083, 9.635, 18.337], [3.041, 5.245, 13.318], [9.454, 0.391, 17.825], [3.011, 0.038, 15.329], [2.063, 6.74, 13.633], [1.161, 0.396, 10.634], [8.287, 2.865, 16.482], [1.109, 9.449, 21.243], [2.356, 8.184, 16.338], [5.701, 8.279, 10.986], [3.355, 9.843, 13.746], [4.606, 3.342, 21.214], [3.069, 1.819, 17.256], [7.042, 2.388, 14.053], [6.242, 0.354, 21.922], [9.27, 10.094, 16.248], [4.558, 7.911, 16.816], [6.733, 7.144, 14.641], [0.626, 6.962, 12.726]]}, "structure_after_r2SCAN": {"cell_angstrom": [10.5, 10.5, 31.0], "elements": "O O O O O O O O O O Si O O Si O Si O Si Si Si O O Si O Si Si O O O O O O O O O Si Si Si Si O O O O Si Si Si Si O O O O O O Si O Si Si Si O Si Si O O O Si O O O O O O O O O Hf O O Hf O O O O Hf Hf O Hf Hf O O O O O O O Hf Hf Hf O O O Hf O O O O Hf O O O O O Hf Hf O O O O Hf O O O Hf Hf O O Hf Hf O O O Hf O Hf O O Hf Hf O Hf O Hf O O O Ho O Al O O O O Ho O Al Ho Al O O O Al O O Ho Ho O Al Ho O O O Al O O O", "tags": "111111010110011001101100110001111110100000001100101011010100010101000000212212122222111121121111122112211112221212222211212122112222211111212211111111111111111111111111111111", "positions_angstrom": [[4.398, 3.537, 11.862], [5.865, 0.334, 11.172], [9.557, 9.538, 11.315], [2.923, 0.632, 12.541], [10.206, 4.349, 10.974], [1.304, 6.371, 15.151], [4.453, 9.65, 7.218], [9.576, 3.383, 14.125], [8.537, 1.467, 6.77], [9.072, 7.91, 13.894], [3.608, 4.906, 11.733], [7.376, 3.233, 5.457], [0.946, 4.693, 7.459], [6.315, 5.747, 15.115], [9.648, 5.936, 16.667], [6.876, 3.673, 9.38], [5.668, 2.308, 6.982], [7.99, 3.283, 14.77], [1.53, 1.194, 11.964], [7.638, 4.477, 6.498], [7.604, 4.585, 10.468], [6.968, 2.112, 9.835], [7.037, 1.801, 6.242], [3.736, 7.984, 9.277], [2.688, 1.684, 15.6], [10.299, 10.21, 10.053], [4.227, 7.091, 6.871], [0.634, 2.072, 7.05], [2.06, 8.692, 7.352], [9.321, 1.016, 14.969], [5.213, 4.97, 14.269], [2.31, 4.996, 10.744], [7.298, 9.16, 12.806], [1.631, 2.803, 11.874], [7.638, 9.494, 15.507], [10.15, 5.696, 7.482], [7.589, 8.493, 14.271], [1.544, 3.213, 7.788], [5.978, 0.838, 9.629], [6.539, 0.26, 5.865], [0.088, 8.867, 9.184], [5.784, 6.479, 8.847], [7.687, 3.846, 7.996], [4.573, 2.698, 8.108], [5.924, 9.437, 12.053], [4.928, 7.185, 10.056], [0.469, 8.68, 7.602], [9.09, 5.178, 6.357], [4.494, 6.136, 11.182], [5.279, 3.87, 9.022], [5.935, 5.709, 16.666], [10.352, 9.984, 6.826], [0.318, 1.042, 13.012], [-0.102, 1.928, 14.295], [9.738, 0.863, 8.957], [1.207, 3.819, 10.704], [5.798, 6.813, 7.24], [9.034, 5.388, 10.471], [4.536, 1.378, 9.064], [9.944, 0.983, 7.356], [3.575, 8.362, 7.688], [4.971, 9.876, 13.279], [6.461, 5.6, 6.411], [1.235, 2.307, 15.139], [6.073, 9.755, 7.081], [7.722, 4.946, 14.701], [9.519, 5.755, 8.976], [6.605, 8.215, 6.93], [3.15, 3.108, 7.447], [6.627, 10.364, 8.497], [1.504, 2.949, 9.376], [10.481, 7.232, 7.085], [4.177, 1.485, 23.521], [2.297, 6.764, 17.757], [0.675, 8.206, 24.911], [0.672, 9.46, 23.328], [7.606, 8.033, 17.801], [5.924, 5.622, 23.81], [3.743, 2.564, 14.65], [0.677, 6.735, 23.523], [5.923, 4.247, 25.281], [7.671, 9.462, 23.328], [9.424, 5.623, 23.811], [4.176, 2.954, 24.912], [1.107, 10.605, 19.094], [8.762, 2.684, 18.151], [-0.022, 2.849, 21.75], [9.621, 5.022, 21.703], [7.674, 6.738, 23.521], [8.909, 2.877, 20.519], [0.368, 2.996, 18.132], [0.678, 4.209, 23.331], [0.18, 5.716, 19.238], [1.481, 2.989, 20.666], [4.15, 5.957, 17.681], [0.523, 6.359, 21.008], [4.167, 10.088, 20.921], [2.426, 1.807, 25.338], [2.424, 4.248, 25.289], [7.277, 1.64, 18.9], [7.622, 4.631, 20.786], [9.42, 1.808, 25.338], [2.426, 7.058, 25.339], [5.771, 5.52, 21.661], [4.877, 9.921, 19.069], [5.719, 8.662, 17.88], [5.116, 7.185, 19.045], [5.924, 9.498, 25.286], [7.675, 1.49, 23.512], [4.175, 6.737, 23.519], [2.861, 8.34, 20.765], [9.422, 0.372, 23.812], [1.987, 1.86, 18.952], [5.923, 7.056, 25.338], [9.424, 7.058, 25.337], [4.181, 9.461, 23.326], [4.172, 4.21, 23.33], [2.424, 0.372, 23.811], [2.402, 5.782, 21.673], [9.666, 0.827, 21.716], [0.674, 1.485, 23.528], [4.246, 6.814, 20.866], [4.176, 8.206, 24.91], [7.94, 9.78, 20.365], [2.425, 9.499, 25.28], [7.674, 2.956, 24.907], [7.499, 1.243, 20.749], [5.589, 8.284, 21.384], [7.675, 4.214, 23.325], [5.929, 1.805, 25.335], [7.674, 8.207, 24.912], [9.423, 4.25, 25.282], [5.927, 0.37, 23.81], [3.146, 4.694, 16.338], [3.685, 1.663, 20.014], [8.859, 6.683, 18.436], [7.638, 8.274, 21.444], [0.125, 9.274, 16.468], [0.674, 2.958, 24.915], [2.372, 0.267, 21.762], [2.425, 5.62, 23.815], [9.42, 9.499, 25.283], [9.825, 7.847, 21.663], [10.177, 8.279, 19.096], [1.041, 5.048, 17.31], [6.352, 3.064, 20.974], [3.677, 4.374, 14.728], [7.866, 6.642, 20.293], [3.949, 5.005, 19.498], [2.717, 8.268, 13.933], [8.774, 6.667, 11.367], [9.766, 5.937, 14.51], [8.096, 4.604, 18.804], [9.652, 7.969, 12.127], [5.131, 1.936, 12.976], [-0.152, 9.742, 18.178], [2.917, 5.27, 13.24], [9.243, 0.521, 17.68], [2.862, 0.098, 15.245], [1.95, 6.772, 13.55], [1.166, 0.408, 10.61], [8.092, 2.984, 16.333], [0.669, 9.586, 21.072], [2.136, 8.251, 16.209], [5.672, 8.313, 10.948], [3.286, 9.863, 13.706], [4.265, 3.482, 21.067], [2.862, 1.879, 17.165], [6.94, 2.492, 13.877], [5.836, 0.49, 21.724], [9.115, 10.26, 16.087], [4.32, 7.992, 16.645], [6.59, 7.253, 14.549], [0.544, 6.98, 12.611]]}, "notes_on_the_results": {"known_limit": "Where our DFT code holds a lanthanide's 4f shell in the core, it uses pslibrary's PAW files with an added f projector. That projector was set by agreement with VASP, so a repeat in VASP isn't wholly independent. "}, "run_times": ["melt and quench of 2 cells with the learned potential PET-MAD, 64 runs (174 atoms): 2,247 to 5,195 s each on 4 vCPUs (AMD EPYC, Intel Xeon).", "r²SCAN relaxation in our DFT code, 128 runs (174 atoms): 154 to 872 s each on 16 vCPUs (AMD EPYC, Intel Xeon).", "HSE06 single point in our DFT code, 4 runs (174 atoms): 819 to 1,365 s each on 16 vCPUs (AMD EPYC, Intel Xeon)."]}